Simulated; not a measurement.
{"formula": "Ni2Sc2O7", "space_group": "Fd-3m", "property": "lattice thermal conductivity", "of": {"temperature_K": 300}, "method": {"name": "the phonons' Boltzmann equation with three-phonon, four-phonon and isotope scattering, and wave-like tunnelling between branches, on forces from r²SCAN+U", "program": "The DFT code, phono3py 4.13 and FourPhonon 1.3, with our own scripts for the force constants", "known_error": "In our test of r²SCAN near 300 K on 44 crystals that are bonded in three dimensions, it lay typically 13% above single crystals' measured values and 50% above polycrystals', and one in ten was off by a factor of 2."}, "notes": ["The crystal is taken as perfectly ordered, and any mixing of its elements on one kind of site, as in a solid solution, would usually lower the conductivity, and greatly if their masses differ widely.", "The conductivity is a mean over directions, for the perfect lattice as it is at 0 K, whether or not that survives to this temperature.", "The force constants were fitted to the forces in 32 randomly displaced supercells, with Born charges found by perturbation theory with r²SCAN+U.", "The strongest bonds set the cubic forces' share, which says little of a loosely held atom.", "The carriers' medians are weighted by the heat that each mode carries, and that of the free path needn't be the product of the other two. These medians follow whichever modes still carry the heat, so more scattering can raise them.", "Branches are counted from the lowest at each wavevector.", "The phonons' mesh has 343 wavevectors, and a listed mode's share of the heat is that of all its equivalent wavevectors together. The modes nearest Γ also stand for the longer waves that the mesh misses, so their shares, and those of the lowest frequencies, depend on the mesh.", "Tunnelling between branches is in the conductivity, and is left out of the shares of the heat and of the medians.", "The grains' walls are taken to scatter every phonon.", "Wavevectors q are in the reciprocal axes of the conventional cell.", "The remaining notes are on the crystal's structure and ground state.", "In a compound of low-spin Fe, Co or Ni without moments, the gap in r²SCAN+U can be too wide as well as too narrow."], "values": {"conductivity_W_per_m_K": 12, "isotopically_pure_conductivity_W_per_m_K": 12, "conductivity_in_100_nm_grains_W_per_m_K": 6.4, "frequency_below_which_heat_is_carried_in_100_nm_grains_cm-1": {"50%": 125, "90%": 383}, "percent_of_heat_by_the_lowest_three_branches_in_100_nm_grains": 52, "lattice_thermal_diffusivity_mm2_per_s": 3.8, "isochoric_heat_capacity_MJ_per_m3_K": 3.05, "heat_carriers": {"median_free_path_nm": 77, "median_speed_km_per_s": 5.0, "median_lifetime_ps": 13, "percent_of_heat_capacity_that_carries_half_the_heat": 0.26}, "frequency_below_which_heat_is_carried_cm-1": {"50%": 87, "90%": 245}, "percent_of_heat_by_frequency_cm-1": {"0 to 50": 21, "50 to 100": 43, "100 to 150": 15, "150 to 200": 7, "200 to 250": 4, "250 to 300": 2, "300 to 350": 2, "350 to 400": 1, "over 400": 5}, "percent_of_heat_by_branch": {"1": 20, "2": 29, "3": 22, "4": 0, "5": 2, "6": 7, "7 to 66": 19}, "modes_that_carry_the_most_heat": [{"branch": 3, "at": "q = (2/7, 0, 0)", "equivalent_wavevectors": 6, "frequency_cm-1": 91, "speed_km_per_s": 8.8, "lifetime_ps": 31, "percent_of_heat": 12.6}, {"branch": 1, "at": "q = (1/7, 1/7, 1/7)", "equivalent_wavevectors": 8, "frequency_cm-1": 45, "speed_km_per_s": 5.1, "lifetime_ps": 54, "percent_of_heat": 10.6}, {"branch": 2, "at": "q = (1/7, 1/7, 1/7)", "equivalent_wavevectors": 8, "frequency_cm-1": 45, "speed_km_per_s": 5.1, "lifetime_ps": 54, "percent_of_heat": 10.6}, {"branch": 3, "at": "q = (1/7, 1/7, 1/7)", "equivalent_wavevectors": 8, "frequency_cm-1": 78, "speed_km_per_s": 8.8, "lifetime_ps": 14, "percent_of_heat": 8.4}, {"branch": 2, "at": "q = (2/7, 2/7, 0)", "equivalent_wavevectors": 12, "frequency_cm-1": 73, "speed_km_per_s": 4.8, "lifetime_ps": 38, "percent_of_heat": 7.9}, {"branch": 6, "at": "q = (3/7, 1/7, 1/7)", "equivalent_wavevectors": 24, "frequency_cm-1": 147, "speed_km_per_s": 8.0, "lifetime_ps": 5.5, "percent_of_heat": 5.5}, {"branch": 2, "at": "q = (3/7, 1/7, 1/7)", "equivalent_wavevectors": 24, "frequency_cm-1": 84, "speed_km_per_s": 4.6, "lifetime_ps": 9.7, "percent_of_heat": 3.2}, {"branch": 1, "at": "q = (3/7, 1/7, 1/7)", "equivalent_wavevectors": 24, "frequency_cm-1": 83, "speed_km_per_s": 4.4, "lifetime_ps": 7.7, "percent_of_heat": 2.4}], "heat_capacity_weighted_anharmonic_linewidth_percent_of_frequency": 2.2, "cubic_forces_at_classical_thermal_displacements_percent_of_harmonic": 12, "four_phonon_percent_of_heat_carrying_phonons_scattering": 7, "tunnelling_percent_of_conductivity": 7}, "structure": {"origin_choice": 2, "cell": {"a": 9.452}, "sites": [["Ni", "16c", 0, 0, 0], ["Sc", "16d", 0.5, 0.5, 0.5], ["O", "8b", 0.375, 0.375, 0.375], ["O", "48f", 0.3351, 0.125, 0.125]], "relaxed_in": "r²SCAN+U (U = 2.4 eV on Ni)", "starting_structure": "a guess, made by putting other elements into another crystal's structure, and relaxing or resizing it with learned potentials"}, "ground_state": {"method": "r²SCAN+U", "program": "dft", "energy_above_hull_meV_per_atom": 43, "magnetic_order": "none"}, "notes_on_the_results": {"notes": ["The conductivity would be 7% higher without four-phonon scattering, and unchanged in the relaxation-time approximation.", "Our own correction for the longest sound waves, which phono3py's mesh samples poorly, gives 20% of the conductivity.", "Tunnelling isn't calculated again for the mean values without four-phonon scattering, with one isotope of each element and in grains, but is held at 0.80 W/(m K).", "By the fitted force constants, the lowest optical mode at Γ is 116 cm⁻¹, with 99% of its kinetic energy on Sc; and the lowest mode of the waves that double the cell, at L, is 113 cm⁻¹, moving the atoms mostly across the wavevector, with 100% of its kinetic energy on Sc.", "A separate calculation of its harmonic spectrum, by frozen waves, found no imaginary mode at its own wavevectors."]}, "run_times": {"this_property": ["Drawing of randomly displaced supercells: 2 s on 4 vCPUs (AMD EPYC).", "r²SCAN+U single point, 36 runs: from 17 s (66 atoms, 12 k-points) to 55 s (110 atoms, 12 k-points) on 16 vCPUs (AMD EPYC), summing to 19 min.", "r²SCAN+U DFPT permittivity and Born charges with their ground state (22 atoms, 5×5×5 k-mesh, 8×8×8 k-mesh for the field's response in a reduced basis): 3.9 min on 16 vCPUs (AMD EPYC).", "phono3py and FourPhonon, phonon Boltzmann transport with three-phonon scattering and randomly sampled four-phonon processes, after a fit of force constants to given forces (22 atoms, 343 three-phonon q-points): 93 s on 16 vCPUs (AMD EPYC).", "Together these used 6.5 vCPU-hours."]}}